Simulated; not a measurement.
{"formula": "Ba3(BO3)As", "space_group": "P6_3/mmc", "property": "point defect", "of": {"defect": "Ba vacancy", "site": ["Ba", "4f", "1/3", "2/3", 0.6021]}, "method": {"name": "HSE06 supercell at one k-point, with the atoms held where r²SCAN left them after a search in PBEsol, and corrected for its size", "program": "VASP 6.6.1, with our DFT code for the band gap and the permittivities, and pydefect 0.10.1 for the correction", "known_error": "This sort of defect wasn't checked systematically, but donors' levels deeper than 0.1 eV were 0.3 eV from measured ones on average, and anion vacancies' 0.5 eV; it binds localised holes less deeply than our study in r²SCAN, by up to 2 eV in the widest gaps."}, "notes": ["At a charge of 0 or above, the vacancy's holes can bond the anions around it in many ways. So further starting structures brought those anions together, or moved one towards the empty site. The most promising new structures, if any, were also relaxed in r²SCAN, and count where it finds them clearly lower. A still lower one isn't ruled out.", "The remaining notes are on the crystal's structure and ground state.", "The gap in r²SCAN is typically 20 to 30% too narrow, by our tests."], "caution": "Some of these results are doubtful; see the notes after them.", "structure": {"cell": {"a": 5.534, "c": 13.914}, "sites": [["Ba", "2b", 0, 0, 0.25], ["Ba", "4f", "1/3", "2/3", 0.6021], ["B", "2c", "1/3", "2/3", 0.25], ["As", "2a", 0, 0, 0], ["O", "6h", 0.4782, 0.9564, 0.25]], "relaxed_in": "r²SCAN", "starting_structure": "a measured one from the Crystallography Open Database"}, "values": {"host_band_gap_eV": 2.29, "stable_charges": null, "transition_levels": [{"charges": "0/-1", "above_valence_band_eV": null, "below_conduction_band_eV": null}, {"charges": "-1/-2", "above_valence_band_eV": null, "below_conduction_band_eV": null}]}, "ground_state": {"method": "r²SCAN", "program": "our DFT code", "energy_above_hull_meV_per_atom": 0, "magnetic_order": "none"}, "notes_on_the_results": {"notes": ["Charges from +4 to −2 were calculated, in a supercell of 48 atoms whose images lie 9.6 Å apart. There, at one mean-value k-point, away from Γ, VASP relaxed 27 defect structures with PBEsol, and then, with r²SCAN, the best at each charge that the defect held. A relaxation stops, often at its first step in the second functional, once it is predicted to gain under 4 meV more in the first or 8 meV in the second, and that gain is counted. One that runs out of steps may have up to 50 meV left. The size correction (after Kumagai and Oba) uses a static permittivity of 13.6 to 15.2 by axis. Of two sites it is on the one that is lowest at a charge of −2, by 0.43 eV in PBEsol. Its other charges were started only there, and on another site its levels may differ.", "VASP then ran HSE06 on two of the defect's structures and on the perfect cell, with the atoms held. Those are the states that were stable in r²SCAN or might become so, and the hybrid hasn't tested any other charge. The valence-band top is the perfect cell's highest level, moved by r²SCAN's step from its k-point to the true top, and the gap of 2.3 eV is HSE06's by our DFT code.", "As the Fermi level rises through the gap, the defect's charge seems to go from 0 to −1, then −2. (0/−1) isn't settled: at a charge of 0, a further hole may well be held like the one before it, but this method can't show by how much. (−1/−2) isn't settled: at a charge of −1, the study in r²SCAN, with self-interaction taken out, traps its hole, and the hybrid binds it less than that study does, and by under 0.6 eV if at all, on a structure from that study. It isn't known whether the defect can turn positive.", "Counting from the valence-band top, the study from r²SCAN's energies, in the same gap, has (0/−1) not settled; (−1/−2) at 0.62 eV. That study's energy at a charge of −1 isn't plain r²SCAN's, whose self-interaction tends to spread a carrier. The trapped hole's energy is taken from its orbital, as calculated in the same structure without that carrier.", "At a charge of −2, its 3 nearest O (at first 2.74 Å away) move about 0.35 Å outwards.", "With self-interaction taken out, the study in r²SCAN traps a hole 0.62 eV from the valence-band top, at a charge of −1. Methods can differ by half an eV or more on such a carrier, even on one structure.", "These further numbers aren't settled. A state at a charge of −1 isn't counted, since a carrier is bound less than in r²SCAN with its self-interaction taken out. If it is counted, then by HSE06's own states, at −1 and −2, (−1/−2) lies 0.24 eV above the valence-band top."]}, "run_times": {"this_property": ["Our DFT code, r²SCAN single point (16 atoms, 32 k-points): 8 s on 4 vCPUs (AMD EPYC).", "Our DFT code, HSE06 single point with band energies (16 atoms, 32 k-points, bands at 1 k-point): 52 s on 16 vCPUs (AMD EPYC).", "Our DFT code, r²SCAN single point with band energies (16 atoms, 81 k-points, bands at 4 k-points): 14 s on 4 vCPUs (AMD EPYC).", "Our DFT code, r²SCAN DFPT Γ-point phonons, permittivity and Born charges with their ground state (16 atoms, 50 k-points, further k-points of its own for the field's response): 59 s on 16 vCPUs (AMD EPYC).", "pydefect, finite-size charge corrections, 41 runs: 2 to 4 s each on 4 vCPUs, summing to 94 s.", "Its runs, timed or not, include those on the perfect crystal, and the semilocal search for the defect's structures."]}}